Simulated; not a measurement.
{"formula": "Ta3Ga2", "space_group": "P4/mbm", "property": "electric field gradients and quadrupole couplings", "method": {"name": "r²SCAN", "program": "dft", "known_error": "In our tests on 74 crystals, 83 quadrupole couplings of various elements lay typically 10% from the measured ones, and within 25% four times in five, though small ones can be far off."}, "notes": ["The gradients are for atoms at rest. Vzz is the tensor's principal value of largest size. A coupling is the size of eQVzz/h, for the isotope's tabulated quadrupole moment Q (Stone, IAEA, INDC(NDS)-0833, 2021). A site's number counts its element's sites in the structure's order.", "Spin–orbit coupling is left out, which can move the gradients at and beside Ta. In our tests it moved some heavy elements' by next to nothing, and Bi's in Bi₂Se₃ by over half."], "caution": "Some of these results are doubtful; see the notes after them.", "values": {"sites": {"Ta1": {"Vzz_1e21_V_per_m2": 0.68, "asymmetry": 0.0, "isotope": "181Ta", "quadrupole_coupling_size_MHz": 52.5, "highest_NQR_line_MHz": 11.3}, "Ta2": {"Vzz_1e21_V_per_m2": 6.18, "asymmetry": 0.74, "isotope": "181Ta", "quadrupole_coupling_size_MHz": 474, "highest_NQR_line_MHz": 95.5}, "Ga": {"Vzz_1e21_V_per_m2": -2.75, "asymmetry": 0.12, "Vzz_axis": "at right angles to c", "isotope": "69Ga", "quadrupole_coupling_size_MHz": 11.4, "highest_NQR_line_MHz": 5.7}}}, "structure": {"cell": {"a": 6.854, "c": 3.495}, "sites": [["Ta", "2a", 0, 0, 0], ["Ta", "4h", 0.1753, 0.6753, 0.5], ["Ga", "4g", 0.3744, 0.8744, 0]], "relaxed_in": "r²SCAN", "starting_structure": "a calculated one from the Materials Project"}, "ground_state": {"method": "r²SCAN", "program": "dft", "energy_above_hull_meV_per_atom": 0, "magnetic_order": "none"}, "notes_on_the_results": {"notes": ["By Löwdin's projections, Ga's p orbital along the axis of Vzz holds 0.93 electrons, and the two across it 0.84 each on average. These counts move charge from anions to cations, so they compare only between sites with like neighbours, and to about 0.03 electron. So small an imbalance says little about the gradient.", "At Ta1 and Ta2, a coarser mesh of k-points may change the gradient by up to a quarter, or by 0.04 × 10²¹ V/m² where it is small."]}, "run_times": {"this_property": ["r²SCAN single point with electric field gradients (10 atoms, 2,400 k-points): 8 s on 16 vCPUs (AMD EPYC).", "r²SCAN single point with electric field gradients (10 atoms, 1,152 k-points): 16 s on 4 vCPUs (AMD EPYC).", "r²SCAN single point (10 atoms, 500 k-points): 26 s on 4 vCPUs (AMD EPYC).", "Together these used 4.9 vCPU-minutes."]}}